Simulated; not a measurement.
{"material": "amorphous Al₀.₈Si₀.₂O₁.₃₇N₀.₁₅ on GaAs", "family": "amorphous insulators on silicon, germanium and other cubic channels", "design": {"channel": "GaAs", "host": "Al", "guest": "Si", "share": 0.2, "nitrogen": 0.1}, "what": "one periodic stack of amorphous Al₀.₈Si₀.₂O₁.₃₇N₀.₁₅ and GaAs(001), with two interfaces", "formula": "Al48Ga48As40N10O93Si12", "method": "A stack is periodic, with two abrupt interfaces on GaAs(001), and has no native oxide, interlayer, hydrogen or fixed charge. Both of the channel's faces end in Ga. The insulator has just enough extra anions to take the electrons of the faces' cut bonds. The insulator was melted and quenched between the faces by the learned potential PET-MAD, with every mass set to 25 u, under restraints that keep the channel whole, its back bonds free of anions, the anions apart and the film unpolarised. Then r²SCAN relaxed it for up to about eight steps at one k-point, with the channel's inner planes held, and lined up the two sides by the potentials at their atoms. The insulator's edges are medians over 6 cells of the glass alone, which PET-MAD quenched and r²SCAN relaxed. They are from PBE0 with 1/ε∞ of exact exchange, in one snapshot of PET-MAD's zero-point and 300 K vibrations. The channel's edges are HSE06's at r²SCAN's lattice, with the valence edge raised as spin–orbit coupling raises r²SCAN's. The code is our DFT code, but for the channel's lattice and spin–orbit shift and the glass's ε∞, which are VASP's.", "check_against_measurements": {"summary": "This method failed its check, against internal photoemission from one group on 12 channels and photoemission from seven groups on silicon. Between channels, a change in the insulator's conduction edge over the channel's valence edge was 0.68 eV off (root mean square), where 0.5 was allowed and predicting no change gives 0.70. A change of insulator was 0.69 eV off for electrons, against 0.64, and 0.87 for holes, against 0.92. Without silica, both were about twice as far off as predicting no change. Against internal photoemission, the conduction edges of insulators other than silica lay 0.5 eV too low on silicon, on average, and 0.5 eV too high on germanium. Barriers for holes were 0.7 eV too high on average, and Al₂O₃'s and HfO₂'s on silicon 0.9 to 2.3 eV too high. Nine of the alloy channels weren't compared, SiGe among them. The channel's gap, which the barrier for electrons subtracts, is unchecked, as are the density, the permittivity and the bonds.", "properties": {}}, "caveats": ["The potential feels no long-range field, and it sets where the ions near the interface end up, and so the interface's dipole. Melting eight pairs again in r²SCAN moved their mean barriers by up to 0.7 eV, and the standard errors leave that out.", "A stack has a gap if r²SCAN gives it over 0.3 eV at its one k-point. The others are averaged in, and the mean is unsound if they are the majority.", "By our own rule, a cell is partly crystallised if its cations' strongest Bragg peak is over half a perfect crystal's. Glassy ones have 0.15 to 0.4 of it, and some lie between.", "The hybrid's gaps of these glasses can miss those of real films by about 2 eV either way. Silica's is 9.9 eV against a measured 8.9 (Afanas'ev and Stesmans, 2000)."], "against_photoemission": "This very pair wasn't compared. In the check's Al₂O₃ on GaAs, the insulator's conduction edge over the channel's valence edge is 0.12 eV below one group's measured value, and the barrier for holes is 1.19 eV above what follows from that group's gap of the insulator. Nitrogen moves the valence edge, and this design may miss by another amount.", "this_stack": {"electron_barrier_ev": 2.774, "hole_barrier_ev": 3.014, "r2scan_gap_at_one_k_point_ev": 1.585}, "mean_of_all_stacks": {"electron_barrier_ev": 2.447, "hole_barrier_ev": 3.341, "percent_with_a_gap": 100.0}, "partly_crystallised": false, "strongest_bragg_peak_of_the_cations": 0.213, "mean_atom_of_the_channel_faces": {"bonds_to_insulator_anions": 1.812, "bonds_to_insulator_cations": 0.188, "bonds_along_the_face": 0.0, "share_with_under_four_bonds": 0.188}, "largest_force_left_ev_angstrom": 0.099, "quench_ps": 13.8, "structure_from_learned_potential": {"lattice_angstrom": [[11.336, 0.0, 0.0], [0.0, 11.336, 0.0], [0.0, 0.0, 32.87]], "sites_fractional": [["Ga", 0.0392, 0.0305, 0.4349], ["Ga", 0.2426, 0.2608, 0.4335], ["Ga", 0.9986, 0.4931, 0.4416], ["Ga", 0.2561, 0.7475, 0.4165], ["Ga", 0.4989, 0.0208, 0.423], ["Ga", 0.7904, 0.282, 0.4378], ["Ga", 0.5183, 0.5102, 0.4264], ["Ga", 0.6986, 0.7085, 0.4328], ["As", 0.1264, 0.3899, 0.3902], ["As", 0.3734, 0.1468, 0.3854], ["As", 0.128, 0.887, 0.3865], ["As", 0.388, 0.6235, 0.3813], ["As", 0.646, 0.3786, 0.3885], ["As", 0.8874, 0.1326, 0.3926], ["As", 0.6294, 0.8791, 0.391], ["As", 0.8765, 0.6304, 0.3958], ["Ga", 0.0037, 0.2554, 0.3468], ["Ga", 0.2562, 0.0071, 0.3434], ["Ga", 0.9976, 0.7537, 0.3469], ["Ga", 0.2517, 0.4995, 0.3437], ["Ga", 0.5119, 0.2624, 0.3449], ["Ga", 0.7623, 0.0086, 0.3472], ["Ga", 0.5066, 0.7585, 0.3426], ["Ga", 0.7592, 0.506, 0.3458], ["As", 0.125, 0.125, 0.3018], ["As", 0.375, 0.375, 0.3018], ["As", 0.125, 0.625, 0.3018], ["As", 0.375, 0.875, 0.3018], ["As", 0.625, 0.125, 0.3018], ["As", 0.875, 0.375, 0.3018], ["As", 0.625, 0.625, 0.3018], ["As", 0.875, 0.875, 0.3018], ["Ga", 0.0, 0.0, 0.2587], ["Ga", 0.25, 0.25, 0.2587], ["Ga", 0.0, 0.5, 0.2587], ["Ga", 0.25, 0.75, 0.2587], ["Ga", 0.5, 0.0, 0.2587], ["Ga", 0.75, 0.25, 0.2587], ["Ga", 0.5, 0.5, 0.2587], ["Ga", 0.75, 0.75, 0.2587], ["As", 0.125, 0.375, 0.2156], ["As", 0.375, 0.125, 0.2156], ["As", 0.125, 0.875, 0.2156], ["As", 0.375, 0.625, 0.2156], ["As", 0.625, 0.375, 0.2156], ["As", 0.875, 0.125, 0.2156], ["As", 0.625, 0.875, 0.2156], ["As", 0.875, 0.625, 0.2156], ["Ga", 0.0, 0.25, 0.1724], ["Ga", 0.25, 0.0, 0.1724], ["Ga", 0.0, 0.75, 0.1724], ["Ga", 0.25, 0.5, 0.1724], ["Ga", 0.5, 0.25, 0.1724], ["Ga", 0.75, 0.0, 0.1724], ["Ga", 0.5, 0.75, 0.1724], ["Ga", 0.75, 0.5, 0.1724], ["As", 0.125, 0.125, 0.1293], ["As", 0.375, 0.375, 0.1293], ["As", 0.125, 0.625, 0.1293], ["As", 0.375, 0.875, 0.1293], ["As", 0.625, 0.125, 0.1293], ["As", 0.875, 0.375, 0.1293], ["As", 0.625, 0.625, 0.1293], ["As", 0.875, 0.875, 0.1293], ["Ga", 0.9899, 0.0063, 0.0875], ["Ga", 0.2485, 0.2567, 0.0872], ["Ga", 0.9904, 0.5066, 0.0855], ["Ga", 0.2515, 0.7477, 0.0885], ["Ga", 0.4977, 0.0049, 0.085], ["Ga", 0.7432, 0.2575, 0.0865], ["Ga", 0.4958, 0.5039, 0.0848], ["Ga", 0.7477, 0.754, 0.0835], ["As", 0.1165, 0.3751, 0.0453], ["As", 0.3751, 0.1399, 0.0428], ["As", 0.1287, 0.8861, 0.0507], ["As", 0.3599, 0.6195, 0.0419], ["As", 0.6266, 0.3835, 0.0413], ["As", 0.8584, 0.1279, 0.0423], ["As", 0.6188, 0.8836, 0.0382], ["As", 0.876, 0.6359, 0.0391], ["Ga", 0.0043, 0.2346, 0.004], ["Ga", 0.231, 0.0228, 0.0062], ["Ga", 0.0519, 0.7365, 0.0071], ["Ga", 0.212, 0.5042, 0.9961], ["Ga", 0.5252, 0.2378, 0.9996], ["Ga", 0.732, 0.0221, 0.9926], ["Ga", 0.4481, 0.7852, 0.0063], ["Ga", 0.7342, 0.5234, 0.9961], ["O", 0.019, 0.0517, 0.617], ["O", 0.2927, 0.6938, 0.7214], ["O", 0.5, 0.2777, 0.5215], ["O", 0.5843, 0.9094, 0.7581], ["O", 0.0199, 0.5946, 0.8336], ["O", 0.251, 0.9734, 0.5117], ["Si", 0.3963, 0.605, 0.8086], ["Al", 0.3341, 0.2174, 0.6046], ["Si", 0.4882, 0.1613, 0.5539], ["O", 0.3296, 0.1663, 0.8354], ["O", 0.9145, 0.3786, 0.6996], ["Al", 0.8457, 0.3925, 0.5893], ["O", 0.4439, 0.8063, 0.517], ["O", 0.2661, 0.2879, 0.4903], ["O", 0.3499, 0.603, 0.6137], ["O", 0.1628, 0.376, 0.824], ["O", 0.7429, 0.0258, 0.6129], ["Si", 0.7321, 0.1892, 0.6968], ["Al", 0.1913, 0.4224, 0.7044], ["O", 0.4659, 0.8157, 0.6005], ["O", 0.1771, 0.9665, 0.8345], ["Al", 0.6145, 0.5813, 0.6782], ["O", 0.4667, 0.2708, 0.9451], ["O", 0.2411, 0.0686, 0.7644], ["O", 0.3345, 0.0792, 0.634], ["Si", 0.5309, 0.6261, 0.9424], ["N", 0.1055, 0.1091, 0.9746], ["Al", 0.6225, 0.6527, 0.8529], ["O", 0.2577, 0.3689, 0.957], ["O", 0.0512, 0.7457, 0.7085], ["Al", 0.1437, 0.2505, 0.9413], ["O", 0.4096, 0.7317, 0.7891], ["O", 0.5764, 0.6581, 0.5548], ["O", 0.2229, 0.3144, 0.7431], ["Si", 0.382, 0.5843, 0.7211], ["O", 0.8443, 0.9759, 0.9542], ["Si", 0.8406, 0.4864, 0.6756], ["O", 0.5097, 0.5664, 0.8332], ["O", 0.591, 0.1984, 0.8743], ["Al", 0.133, 0.1725, 0.7419], ["Al", 0.8974, 0.6388, 0.8677], ["Al", 0.2163, 0.1402, 0.5095], ["Al", 0.3798, 0.0912, 0.7897], ["O", 0.1223, 0.7555, 0.8811], ["N", 0.5865, 0.6324, 0.4646], ["O", 0.6058, 0.6214, 0.9842], ["O", 0.7408, 0.5374, 0.7043], ["Al", 0.1851, 0.865, 0.5436], ["O", 0.711, 0.3232, 0.5754], ["Al", 0.8394, 0.9224, 0.8978], ["Si", 0.6111, 0.0487, 0.7564], ["Al", 0.9145, 0.4331, 0.9248], ["O", 0.7912, 0.4409, 0.9547], ["O", 0.6807, 0.0897, 0.7986], ["Al", 0.8901, 0.321, 0.7512], ["Al", 0.5144, 0.6529, 0.6097], ["O", 0.0742, 0.5431, 0.4877], ["O", 0.1059, 0.171, 0.6874], ["O", 0.1587, 0.941, 0.6659], ["O", 0.0089, 0.3255, 0.9522], ["Si", 0.3832, 0.4751, 0.6396], ["O", 0.7107, 0.986, 0.8832], ["O", 0.517, 0.6109, 0.7175], ["O", 0.3051, 0.3739, 0.6151], ["O", 0.8947, 0.4922, 0.5539], ["O", 0.7159, 0.2308, 0.4812], ["N", 0.9743, 0.3038, 0.6067], ["Al", 0.1458, 0.6872, 0.8325], ["O", 0.8954, 0.427, 0.7928], ["Si", 0.5695, 0.5724, 0.5129], ["O", 0.8564, 0.0663, 0.5474], ["O", 0.9791, 0.9507, 0.4765], ["O", 0.9359, 0.5776, 0.6592], ["Al", 0.1332, 0.373, 0.6115], ["Al", 0.4037, 0.9537, 0.5103], ["N", 0.4697, 0.0049, 0.9048], ["Al", 0.1523, 0.9417, 0.7826], ["O", 0.4181, 0.5404, 0.5144], ["N", 0.3293, 0.4837, 0.6873], ["Si", 0.3834, 0.3845, 0.9294], ["O", 0.107, 0.3883, 0.6633], ["O", 0.9043, 0.3767, 0.4569], ["O", 0.681, 0.9016, 0.5472], ["O", 0.4715, 0.0384, 0.4753], ["O", 0.0083, 0.234, 0.7631], ["O", 0.8662, 0.783, 0.8783], ["O", 0.3445, 0.9125, 0.9852], ["N", 0.5312, 0.4778, 0.6342], ["O", 0.4927, 0.2307, 0.599], ["Al", 0.0684, 0.6948, 0.9292], ["O", 0.101, 0.7256, 0.6212], ["Al", 0.5746, 0.9527, 0.862], ["Al", 0.2289, 0.4326, 0.779], ["Al", 0.5053, 0.8453, 0.7964], ["O", 0.9604, 0.5887, 0.9152], ["O", 0.4502, 0.7516, 0.9471], ["Al", 0.557, 0.82, 0.556], ["O", 0.2339, 0.7131, 0.547], ["O", 0.1447, 0.7752, 0.7869], ["O", 0.776, 0.4323, 0.6355], ["O", 0.1692, 0.2115, 0.893], ["O", 0.6154, 0.6382, 0.9047], ["N", 0.9394, 0.8744, 0.6555], ["Al", 0.3431, 0.6836, 0.5089], ["Al", 0.3836, 0.8986, 0.9337], ["O", 0.6924, 0.3541, 0.8214], ["O", 0.0765, 0.126, 0.5347], ["O", 0.1354, 0.5042, 0.5777], ["N", 0.439, 0.9701, 0.8235], ["Al", 0.3977, 0.3727, 0.4966], ["O", 0.6221, 0.6927, 0.6431], ["Al", 0.1767, 0.0863, 0.6488], ["O", 0.8639, 0.1525, 0.6732], ["O", 0.2561, 0.9402, 0.9053], ["Al", 0.9758, 0.9979, 0.5253], ["O", 0.6212, 0.1272, 0.9694], ["O", 0.4406, 0.5111, 0.9416], ["Al", 0.6215, 0.3386, 0.622], ["O", 0.7651, 0.5777, 0.8421], ["O", 0.1385, 0.5241, 0.7468], ["Al", 0.03, 0.5161, 0.536], ["O", 0.639, 0.454, 0.5148], ["O", 0.6316, 0.129, 0.5474], ["Si", 0.8003, 0.4341, 0.8331], ["Al", 0.03, 0.1709, 0.583], ["Al", 0.8701, 0.0156, 0.6417], ["O", 0.9939, 0.9813, 0.8983], ["O", 0.0343, 0.8305, 0.9573], ["Al", 0.9853, 0.2694, 0.6658], ["Al", 0.3776, 0.9482, 0.6048], ["Al", 0.6623, 0.3004, 0.5235], ["O", 0.4929, 0.1333, 0.7582], ["N", 0.1403, 0.6324, 0.9737], ["O", 0.2643, 0.7369, 0.4692], ["O", 0.3675, 0.5108, 0.7692], ["O", 0.7563, 0.2622, 0.7382], ["O", 0.415, 0.4018, 0.446], ["Al", 0.1223, 0.9139, 0.8797], ["O", 0.596, 0.8027, 0.8402], ["N", 0.9038, 0.4023, 0.8693], ["Al", 0.2057, 0.641, 0.5943], ["O", 0.0374, 0.8854, 0.5575], ["O", 0.4569, 0.0063, 0.5597], ["O", 0.232, 0.9093, 0.5925], ["Al", 0.0168, 0.4345, 0.8304], ["O", 0.3315, 0.172, 0.5515], ["Al", 0.2529, 0.2832, 0.8578], ["Al", 0.1532, 0.6838, 0.7411], ["Al", 0.653, 0.2102, 0.8283], ["Si", 0.727, 0.0284, 0.5642], ["Al", 0.5494, 0.1404, 0.9196], ["Al", 0.0031, 0.986, 0.9526], ["Al", 0.0789, 0.8906, 0.6163], ["Al", 0.9845, 0.7176, 0.6595], ["O", 0.6812, 0.0645, 0.7134], ["O", 0.0482, 0.9759, 0.7457], ["O", 0.6492, 0.2512, 0.6643], ["O", 0.1738, 0.209, 0.608], ["O", 0.1604, 0.1271, 0.4555], ["O", 0.3526, 0.3749, 0.8826], ["Al", 0.3376, 0.0217, 0.8636], ["O", 0.2666, 0.5933, 0.8299], ["Al", 0.0428, 0.9026, 0.6998]]}, "structure_after_r2scan": {"lattice_angstrom": [[11.336, 0.0, 0.0], [0.0, 11.336, 0.0], [0.0, 0.0, 32.87]], "sites_fractional": [["Ga", 0.0354, 0.0183, 0.4339], ["Ga", 0.2394, 0.2485, 0.4335], ["Ga", 0.9935, 0.4812, 0.4415], ["Ga", 0.2526, 0.7402, 0.4159], ["Ga", 0.4978, 0.0129, 0.423], ["Ga", 0.783, 0.2715, 0.4368], ["Ga", 0.5118, 0.4975, 0.4261], ["Ga", 0.6944, 0.6963, 0.4332], ["As", 0.1247, 0.3823, 0.3909], ["As", 0.3735, 0.141, 0.3855], ["As", 0.1271, 0.8808, 0.3854], ["As", 0.3864, 0.6175, 0.3813], ["As", 0.6433, 0.373, 0.3877], ["As", 0.8858, 0.1262, 0.3923], ["As", 0.6291, 0.8717, 0.3916], ["As", 0.8743, 0.624, 0.3961], ["Ga", 0.0013, 0.252, 0.347], ["Ga", 0.2551, 0.0044, 0.3435], ["Ga", 0.9943, 0.7491, 0.3468], ["Ga", 0.2477, 0.4955, 0.344], ["Ga", 0.5094, 0.2595, 0.3447], ["Ga", 0.7598, 0.0051, 0.3474], ["Ga", 0.5045, 0.7556, 0.3431], ["Ga", 0.7567, 0.5035, 0.3459], ["As", 0.125, 0.125, 0.3018], ["As", 0.375, 0.375, 0.3018], ["As", 0.125, 0.625, 0.3018], ["As", 0.375, 0.875, 0.3018], ["As", 0.625, 0.125, 0.3018], ["As", 0.875, 0.375, 0.3018], ["As", 0.625, 0.625, 0.3018], ["As", 0.875, 0.875, 0.3018], ["Ga", 0.0, 0.0, 0.2587], ["Ga", 0.25, 0.25, 0.2587], ["Ga", 0.0, 0.5, 0.2587], ["Ga", 0.25, 0.75, 0.2587], ["Ga", 0.5, 0.0, 0.2587], ["Ga", 0.75, 0.25, 0.2587], ["Ga", 0.5, 0.5, 0.2587], ["Ga", 0.75, 0.75, 0.2587], ["As", 0.125, 0.375, 0.2156], ["As", 0.375, 0.125, 0.2156], ["As", 0.125, 0.875, 0.2156], ["As", 0.375, 0.625, 0.2156], ["As", 0.625, 0.375, 0.2156], ["As", 0.875, 0.125, 0.2156], ["As", 0.625, 0.875, 0.2156], ["As", 0.875, 0.625, 0.2156], ["Ga", 0.0, 0.25, 0.1724], ["Ga", 0.25, 0.0, 0.1724], ["Ga", 0.0, 0.75, 0.1724], ["Ga", 0.25, 0.5, 0.1724], ["Ga", 0.5, 0.25, 0.1724], ["Ga", 0.75, 0.0, 0.1724], ["Ga", 0.5, 0.75, 0.1724], ["Ga", 0.75, 0.5, 0.1724], ["As", 0.125, 0.125, 0.1293], ["As", 0.375, 0.375, 0.1293], ["As", 0.125, 0.625, 0.1293], ["As", 0.375, 0.875, 0.1293], ["As", 0.625, 0.125, 0.1293], ["As", 0.875, 0.375, 0.1293], ["As", 0.625, 0.625, 0.1293], ["As", 0.875, 0.875, 0.1293], ["Ga", 0.9923, 0.0021, 0.0873], ["Ga", 0.2508, 0.2529, 0.087], ["Ga", 0.9919, 0.5031, 0.0852], ["Ga", 0.2536, 0.7439, 0.0884], ["Ga", 0.4993, 0.0012, 0.0847], ["Ga", 0.7453, 0.2535, 0.0864], ["Ga", 0.4976, 0.5001, 0.0849], ["Ga", 0.7493, 0.7502, 0.0834], ["As", 0.1124, 0.3632, 0.045], ["As", 0.3724, 0.1311, 0.0421], ["As", 0.1249, 0.8745, 0.0501], ["As", 0.3564, 0.6084, 0.042], ["As", 0.6235, 0.3732, 0.0412], ["As", 0.8551, 0.1164, 0.0423], ["As", 0.616, 0.8735, 0.038], ["As", 0.8735, 0.6273, 0.0384], ["Ga", 0.001, 0.2187, 0.0039], ["Ga", 0.2283, 0.0094, 0.0062], ["Ga", 0.0509, 0.7221, 0.0061], ["Ga", 0.209, 0.4878, 0.9956], ["Ga", 0.5238, 0.225, 0.999], ["Ga", 0.7297, 0.0078, 0.9922], ["Ga", 0.4457, 0.7719, 0.0065], ["Ga", 0.7303, 0.5097, 0.9961], ["O", 0.0103, 0.0262, 0.616], ["O", 0.2862, 0.6692, 0.7204], ["O", 0.4919, 0.2535, 0.5204], ["O", 0.5764, 0.8825, 0.7583], ["O", 0.0113, 0.5667, 0.8332], ["O", 0.2404, 0.9512, 0.5106], ["Si", 0.39, 0.5786, 0.8065], ["Al", 0.3272, 0.1915, 0.6042], ["Si", 0.4797, 0.137, 0.5529], ["O", 0.3232, 0.1431, 0.8348], ["O", 0.9069, 0.3524, 0.6989], ["Al", 0.8389, 0.365, 0.5886], ["O", 0.4339, 0.7841, 0.5157], ["O", 0.261, 0.2719, 0.4904], ["O", 0.3428, 0.5772, 0.6123], ["O", 0.1522, 0.3487, 0.8243], ["O", 0.7384, 0.0012, 0.6105], ["Si", 0.7246, 0.1614, 0.6958], ["Al", 0.1859, 0.3976, 0.7051], ["O", 0.4576, 0.7904, 0.5997], ["O", 0.1699, 0.9413, 0.8337], ["Al", 0.6079, 0.5559, 0.6762], ["O", 0.4617, 0.2533, 0.9446], ["O", 0.2314, 0.0435, 0.7641], ["O", 0.3279, 0.0523, 0.6335], ["Si", 0.522, 0.6063, 0.943], ["N", 0.1004, 0.0915, 0.9746], ["Al", 0.6131, 0.6265, 0.8528], ["O", 0.251, 0.3484, 0.9567], ["O", 0.0452, 0.7164, 0.7061], ["Al", 0.1387, 0.2296, 0.9413], ["O", 0.3989, 0.7085, 0.7897], ["O", 0.5688, 0.6356, 0.5538], ["O", 0.2174, 0.2932, 0.7449], ["Si", 0.3757, 0.5599, 0.7193], ["O", 0.8408, 0.9571, 0.9542], ["Si", 0.8323, 0.4587, 0.6745], ["O", 0.501, 0.5401, 0.8323], ["O", 0.5902, 0.173, 0.8748], ["Al", 0.13, 0.153, 0.7422], ["Al", 0.8903, 0.6109, 0.868], ["Al", 0.2095, 0.121, 0.5087], ["Al", 0.3714, 0.0649, 0.7896], ["O", 0.1194, 0.7285, 0.8796], ["N", 0.5826, 0.6164, 0.4641], ["O", 0.5994, 0.6046, 0.9842], ["O", 0.732, 0.5094, 0.703], ["Al", 0.1755, 0.8413, 0.5422], ["O", 0.703, 0.2986, 0.574], ["Al", 0.8347, 0.8962, 0.8984], ["Si", 0.602, 0.0219, 0.7557], ["Al", 0.9077, 0.4098, 0.9248], ["O", 0.7856, 0.4241, 0.955], ["O", 0.6724, 0.0666, 0.7972], ["Al", 0.8815, 0.2947, 0.7506], ["Al", 0.508, 0.6279, 0.6085], ["O", 0.0677, 0.5247, 0.4886], ["O", 0.1015, 0.1451, 0.6877], ["O", 0.1497, 0.9144, 0.6648], ["O", 0.004, 0.3056, 0.9518], ["Si", 0.3763, 0.4496, 0.6385], ["O", 0.7048, 0.9554, 0.8831], ["O", 0.5097, 0.59, 0.7147], ["O", 0.298, 0.348, 0.6142], ["O", 0.8871, 0.4649, 0.5531], ["O", 0.7074, 0.2117, 0.4789], ["N", 0.9686, 0.2789, 0.6066], ["Al", 0.1371, 0.6582, 0.8311], ["O", 0.8854, 0.3985, 0.7929], ["Si", 0.5629, 0.5528, 0.5115], ["O", 0.8454, 0.0419, 0.5435], ["O", 0.9747, 0.9339, 0.4743], ["O", 0.9259, 0.5502, 0.6569], ["Al", 0.127, 0.348, 0.6119], ["Al", 0.393, 0.9315, 0.5093], ["N", 0.463, 0.9844, 0.9053], ["Al", 0.1421, 0.9159, 0.782], ["O", 0.4108, 0.5213, 0.5123], ["N", 0.3221, 0.4586, 0.686], ["Si", 0.3757, 0.3647, 0.9292], ["O", 0.1021, 0.3613, 0.664], ["O", 0.8932, 0.3692, 0.4559], ["O", 0.6708, 0.8772, 0.5454], ["O", 0.458, 0.0188, 0.4746], ["O", 0.0003, 0.2081, 0.7617], ["O", 0.8625, 0.7548, 0.8806], ["O", 0.3427, 0.8988, 0.9857], ["N", 0.5239, 0.4521, 0.6329], ["O", 0.4851, 0.2048, 0.5981], ["Al", 0.0629, 0.673, 0.9284], ["O", 0.0925, 0.7001, 0.6193], ["Al", 0.5664, 0.9267, 0.8631], ["Al", 0.2222, 0.4154, 0.7809], ["Al", 0.4971, 0.8209, 0.797], ["O", 0.9594, 0.562, 0.9149], ["O", 0.4434, 0.7331, 0.9474], ["Al", 0.5466, 0.7971, 0.5549], ["O", 0.225, 0.6891, 0.546], ["O", 0.137, 0.7478, 0.7862], ["O", 0.7677, 0.4024, 0.6347], ["O", 0.1665, 0.1862, 0.8935], ["O", 0.6037, 0.6124, 0.9045], ["N", 0.9307, 0.8465, 0.6538], ["Al", 0.3328, 0.6618, 0.5076], ["Al", 0.3764, 0.8788, 0.9341], ["O", 0.6817, 0.3289, 0.8208], ["O", 0.0692, 0.1059, 0.5341], ["O", 0.1281, 0.4787, 0.5776], ["N", 0.4327, 0.9461, 0.8241], ["Al", 0.3944, 0.3541, 0.4958], ["O", 0.6194, 0.6655, 0.6407], ["Al", 0.1718, 0.0599, 0.6492], ["O", 0.8571, 0.1249, 0.6726], ["O", 0.2492, 0.916, 0.905], ["Al", 0.9691, 0.9774, 0.5236], ["O", 0.6175, 0.1121, 0.9693], ["O", 0.43, 0.4922, 0.9426], ["Al", 0.6147, 0.3125, 0.6212], ["O", 0.7558, 0.5522, 0.842], ["O", 0.133, 0.5008, 0.7465], ["Al", 0.0229, 0.4914, 0.5362], ["O", 0.6262, 0.4306, 0.5131], ["O", 0.6229, 0.1045, 0.5455], ["Si", 0.7899, 0.4082, 0.8331], ["Al", 0.0266, 0.1469, 0.5832], ["Al", 0.863, 0.9886, 0.6404], ["O", 0.9881, 0.9569, 0.8973], ["O", 0.0317, 0.8115, 0.956], ["Al", 0.9801, 0.2427, 0.666], ["Al", 0.3688, 0.9221, 0.6043], ["Al", 0.6534, 0.2767, 0.5222], ["O", 0.4822, 0.1036, 0.7566], ["N", 0.1384, 0.6162, 0.9732], ["O", 0.2527, 0.7157, 0.468], ["O", 0.3653, 0.4856, 0.7668], ["O", 0.7482, 0.2364, 0.7368], ["O", 0.4127, 0.3836, 0.445], ["Al", 0.1165, 0.8878, 0.879], ["O", 0.587, 0.7762, 0.8403], ["N", 0.8929, 0.3784, 0.8694], ["Al", 0.199, 0.6163, 0.5931], ["O", 0.0284, 0.8636, 0.5558], ["O", 0.4476, 0.9819, 0.5589], ["O", 0.2235, 0.8842, 0.5912], ["Al", 0.0066, 0.4062, 0.8304], ["O", 0.3232, 0.1484, 0.5507], ["Al", 0.2463, 0.2589, 0.8577], ["Al", 0.1463, 0.6593, 0.7399], ["Al", 0.6457, 0.1841, 0.828], ["Si", 0.7189, 0.0037, 0.5619], ["Al", 0.5424, 0.1202, 0.92], ["Al", 0.9997, 0.9675, 0.9517], ["Al", 0.0704, 0.8657, 0.6152], ["Al", 0.9759, 0.6901, 0.6575], ["O", 0.673, 0.0374, 0.7128], ["O", 0.0381, 0.9419, 0.745], ["O", 0.6418, 0.2218, 0.6629], ["O", 0.1675, 0.1826, 0.6087], ["O", 0.1568, 0.1136, 0.4545], ["O", 0.3443, 0.3542, 0.8823], ["Al", 0.3315, 0.9994, 0.864], ["O", 0.2551, 0.5577, 0.8247], ["Al", 0.0336, 0.8737, 0.6985]]}, "definitions": "The barrier for holes is the channel's valence edge less the insulator's, and that for electrons is the insulator's conduction edge less the channel's. By our own rule, the glass's valence edge passes over one filled level for every 20 anions, which in oxides usually puts it 0.2 to 0.7 eV under the highest, and with nitrogen can put it further. Its conduction edge passes over up to as many empty levels that are spread over fewer than ten atoms.", "run_times": ["r²SCAN and HSE06 on the channel's crystal in our DFT code (8 atoms): 46 s on 16 vCPUs (Intel Xeon).", "melt, quench and vibrations of the glass with PET-MAD, 6 runs (126 atoms): 1,116 to 2,886 s each on 4 vCPUs (AMD EPYC, Intel Xeon).", "r²SCAN relaxation of the glass in our DFT code, 6 runs (126 atoms): 120 to 196 s each on 16 vCPUs (AMD EPYC, Intel Xeon).", "levels of the glass in our DFT code, once with HSE06 and twice with dielectric-dependent PBE0, 6 runs (126 atoms): 139 to 372 s each on 16 vCPUs (AMD EPYC).", "melt and quench of the insulator on the channel with PET-MAD, 10 runs (251 atoms): 688 to 3,510 s each on 16 vCPUs (AMD EPYC, Intel Xeon).", "r²SCAN relaxation of the stack in our DFT code, 10 runs (251 atoms): 150 to 389 s each on 16 vCPUs (AMD EPYC, Intel Xeon)."]}